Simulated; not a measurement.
{"formula": "GdTi2O5", "space_group": "Pbam", "property": "surface energy and band edges", "of": {"face": "(0 1 0)", "termination": "2 O, with Gd at 1.04 Å beneath it as cut"}, "method": {"name": "r²SCAN+U (U = 1.4 eV on Ti) on a slab", "program": "dft"}, "notes": ["The cut isn't flat, but goes round some atoms.", "The cut breaks 13.5 Gd–O (2.34 to 2.41 Å) and 9.0 Ti–O (1.98 Å) bonds per nm², for the two new faces together.", "The remaining notes are on the crystal's structure and ground state.", "In our tests on oxides, the gap in r²SCAN with a U missed measured ones by 0.5 eV on average, and was about as often too wide as too narrow.", "r²SCAN+U can choose the wrong magnetic order, or give one to a crystal that really has none."], "caution": "Some of these results are doubtful; see the notes after them.", "values": {"surface_energy_J_per_m2": null, "ionisation_energy_eV": null, "electron_affinity_eV": null}, "structure": {"cell": {"a": 7.611, "b": 8.592, "c": 5.857}, "sites": [["Gd", "4g", 0.1439, 0.331, 0], ["Ti", "4e", 0, 0, 0.2474], ["Ti", "4h", 0.1161, 0.6456, 0.5], ["O", "4f", 0, 0.5, 0.2822], ["O", "4g", 0.1732, 0.0593, 0], ["O", "4h", 0.1633, 0.087, 0.5], ["O", "8i", 0.1088, 0.7905, 0.2501]], "relaxed_in": "r²SCAN+U (U = 1.4 eV on Ti)", "starting_structure": "a guess, made by putting other elements into another crystal's structure, and relaxing or resizing it with learned potentials", "slab": {"atoms": 64, "thickness_A": 17.2, "surface_cell": {"a": 5.86, "b": 7.61, "gamma": 90.0}}}, "ground_state": {"method": "r²SCAN+U", "program": "dft", "energy_above_hull_meV_per_atom": 0, "magnetic_order": "antiferromagnetic", "kind_of_order_is_decided_in_this_method": false}, "notes_on_the_results": {"notes": ["More than 3.5 Å below the face, neighbouring atoms move 0.5 Å against each other as the slab relaxes, so it may no longer be a piece of this crystal. So its figures are unreliable, and none is given as a value.", "In the slab, the orbitals that have a U started from the crystal's own filling. The free atoms were slightly shaken. Some or all of the outer Ti ions ended in another filling than the crystal's. The outer ions' other fillings weren't searched, and one may lie lower.", "The slab is bare and stoichiometric. A learned potential (PET-OMat, with Tb for Gd) chose its cut and starting positions, from which r²SCAN+U relaxed it.", "The remaining notes are on the crystal's structure and ground state.", "The magnetic order is undecided, since the lowest states are too close to rank with confidence."], "on_the_method": {"known_error": "None applies, since it gives no value."}}, "run_times": {"this_property": ["The learned potential PET-OMat, first guess at the structure, which DFT may not use (32 atoms): 11 s on 4 vCPUs (AMD EPYC).", "The learned potential PET-OMat, screening and relaxations of candidate slabs, 4 runs: from 91 s (at most 96 atoms, 1 face) to 8.8 min (at most 96 atoms, 10 faces) on 16 vCPUs, summing to 18 min.", "r²SCAN+U relaxation in a fixed cell, 8 runs (spin-polarised): from 2.4 min (32 atoms, 80 k-points, 6 steps) to 37 min (96 atoms, 9 k-points, cell with vacuum, 10 steps) on 16 vCPUs (AMD EPYC), summing to 2.1 h.", "r²SCAN+U relaxation in a fixed cell, 2 runs (160 atoms, 9 k-points, spin-polarised, cell with vacuum, 7 steps): 12 to 13 min each on 32 vCPUs (AMD EPYC).", "r²SCAN+U single point, 13 runs (spin-polarised): from 89 s (32 atoms, 80 k-points) to 18 min (160 atoms, 12 k-points, cell with vacuum) on 16 vCPUs, summing to 62 min.", "r²SCAN+U single point with band energies, 5 runs (spin-polarised): from 23 s (32 atoms, 24 k-points, bands at 1 k-point) to 20 min (160 atoms, 12 k-points, bands at 17 k-points, cell with vacuum) on 16 vCPUs, summing to 52 min.", "HSE06 single point with band energies (32 atoms, 24 k-points, bands at 4 k-points, spin-polarised): 2.6 min on 16 vCPUs (AMD EPYC).", "HSE06 single point, with its SCF unconverged, 2 runs (64 atoms, 6 k-points, spin-polarised, cell with vacuum): 22 to 32 min each on 16 vCPUs (AMD EPYC).", "HSE06 single point, with its SCF unconverged, 3 runs (96 atoms, 4 k-points, spin-polarised, cell with vacuum): 42 to 89 min each on 32 vCPUs (AMD EPYC), summing to 2.9 h.", "HSE06 single point, unfinished (96 atoms, 4 k-points, spin-polarised, cell with vacuum): 5.0 h on 32 vCPUs (AMD EPYC).", "Together these used 350 vCPU-hours.", "These runs were for 4 cuts of its faces together."]}}